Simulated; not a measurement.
{"formula": "ScZr2Au3", "space_group": "Cmmm", "property": "magnetic ground state among collinear orders", "method": {"name": "r²SCAN", "program": "dft", "known_error": "On metals with no moment on V to Ni or in an f shell in our tests, it told rightly whether a magnet has a net moment or is an antiferromagnet in 4 of 7, gave moments to 7 of 18 that have no magnetic order, and made weak magnets' moments several times too large. Its competing phases and elements may have used any of our builds. Put on one zero, their energies agreed within 0.13 meV per atom in nine of ten, but about one magnetic run in fifty ended in another state."}, "notes": ["The moments are spins alone, and a site's is that within a sphere whose radius is about 0.4 of its atom's shortest bond.", "A label such as Zr1 counts that element's sites, in the structure's order.", "The values with spin–orbit coupling rest on a further run, with no atom moved and the spins started along c. All the others leave it out.", "The polarisation is averaged over about 0.1 eV.", "r²SCAN can give a metal moments that are too large, or that the real one lacks, and can choose the wrong order."], "caution": "Some of these results are doubtful; see the notes after them.", "values": {"magnetic_order": "ferromagnetic", "kind_of_order_is_decided_in_this_method": false, "net_moment_μB_per_formula_unit": 1.33, "magnetisation_T": 0.13, "site_moments_μB": {"Zr1": 0.25, "Zr2": 0.81, "Zr3": 0.26, "Au1": 0.03}, "spin_polarisation_at_fermi_level_percent": 13, "with_spin_orbit": {"sizes_of_spin_moments_μB": {"Zr": {"from": 0.23, "to": 0.81}}, "net_spin_moment_μB_per_formula_unit": 1.26}, "without_it_on_the_same_k_points": {"sizes_of_spin_moments_μB": {"Zr": {"from": 0.22, "to": 0.81}}, "net_spin_moment_μB_per_formula_unit": 1.25}, "list_of_orders": [{"order": "parallel spins", "energy_meV_per_magnetic_atom": 0}, {"order": "spins opposed in none of the Zr2–Zr2 pairs at 4.82 Å, none at 6.88 Å and all at 7.58 Å", "energy_meV_per_magnetic_atom": 3.7}, {"order": "spins opposed in none of the Zr2–Zr2 pairs at 4.82 Å, all at 6.88 Å and none at 7.58 Å", "energy_meV_per_magnetic_atom": 3.8}, {"order": "spins opposed in all of the Zr2–Zr2 pairs at 4.82 Å, none at 6.88 Å and half at 7.58 Å", "energy_meV_per_magnetic_atom": 11.5}]}, "structure": {"cell": {"a": 4.815, "b": 14.383, "c": 6.88}, "sites": [["Sc", "4i", 0, 0.3299, 0], ["Zr", "2a", 0, 0, 0], ["Zr", "2d", 0, 0, 0.5], ["Zr", "4j", 0, 0.3515, 0.5], ["Au", "4l", 0, 0.5, 0.2132], ["Au", "8n", 0, 0.1805, 0.2658]], "relaxed_in": "r²SCAN", "starting_structure": "a calculated one from the Alexandria database"}, "ground_state": {"method": "r²SCAN", "program": "dft", "energy_above_hull_meV_per_atom": 55}, "notes_on_the_results": {"notes": ["By their coarse meshes of k-points, the list's energies can be several meV off.", "The magnetic order is undecided, since the lowest states are too close to rank with confidence. One of them has opposed spins and no net moment, and the values are for another.", "This is the lowest state found from eight collinear starts. The list's distances and energies, per magnetic atom, are from rougher runs with fewer k-points, on the structure relaxed from parallel spins. With the full k-points, and relaxed only where that promised a gain, the best other state lies 1.5 meV per magnetic atom higher. The list leaves out further states, from +13.0 up. The atoms that count as magnetic here are 1/4 of the Zr."]}}